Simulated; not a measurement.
{"formula": "Rb3TbSc2Se6", "space_group": "C2/m", "property": "band gap", "method": {"name": "HSE06, without phonons or spin–orbit coupling", "program": "our DFT code", "known_error": "In our tests on six semiconductors with 4f electrons in the core, HSE06's gap was narrower than the measured one, mostly an edge of absorption, by 0.35 eV on average and by up to 0.6."}, "notes": ["HSE06's band edges were sought on its k-mesh, at points where the ground state's bands lie at or near their edges, and where its own levels pointed to a narrower gap. So a place that symmetry doesn't fix is usually taken from those bands, and is only rough.", "Real 4f levels can lie within the gap, and absorb light below it.", "Coordinates of k are in the reciprocal axes of the conventional cell.", "The remaining notes are on the crystal's structure and ground state.", "Tb is calculated as trivalent, with its 4f electrons held in the core, so their moment and levels are left out. Its PAW file is pslibrary's, regenerated with an added f projector that was set by agreement with VASP."], "structure": {"cell": {"a": 7.047, "b": 12.203, "c": 8.209, "beta": 106.65}, "sites": [["Rb", "2a", 0, 0, 0], ["Rb", "4g", 0, 0.3368, 0], ["Tb", "2d", 0, 0.5, 0.5], ["Sc", "4h", 0, 0.167, 0.5], ["Se", "4i", 0.2174, 0, 0.6902], ["Se", "8j", 0.2369, 0.327, 0.6917]], "relaxed_in": "r²SCAN+rVV10", "starting_structure": "a calculated one from the Alexandria database"}, "values": {"band_gap_eV": 2.41, "gap_type": "indirect", "valence_top_at": "Γ", "conduction_bottom_at": "zone-boundary point k = (0, 1, 0)", "least_direct_gap_eV": 3.04, "least_direct_gap_at": "near k = (0, 0.89, 0)"}, "ground_state": {"method": "r²SCAN+rVV10", "program": "our DFT code", "energy_above_hull_meV_per_atom": 7, "band_gap_eV": 1.86, "magnetic_order_without_4f_moments": "none"}, "run_times": {"this_property": ["Our DFT code, HSE06 single point with band energies (12 atoms, 30 k-points, bands at 6 k-points): 3.0 min on 16 vCPUs (Intel Xeon)."]}}